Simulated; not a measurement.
{"formula": "AgCrS2", "space_group": "R3m", "property": "band gap", "method": {"name": "HSE06, without phonons or spin–orbit coupling", "program": "dft", "known_error": "In our tests on 44 magnetic insulators of 3d metals, HSE06 missed the measured gap, mostly an edge of absorption, by 0.7 eV on average, and was usually too wide."}, "notes": ["Whether the gap is direct is judged in the zone of the magnetic cell, which is twice as large as the crystal's primitive cell and folds its bands.", "HSE06 can open a false gap in a magnetic chalcogenide, pnictide or intermetallic compound of V, Cr, Fe, Co or Ni that is really a metal, or make a real gap far too wide: in one of our tests three times the measured one.", "The remaining notes are on the crystal's structure and ground state.", "A real form can lie above another if it is made at high pressure or temperature. DFT can also misrank two forms, as r²SCAN puts rutile above anatase, and hcp Co above bcc.", "r²SCAN can choose the wrong magnetic order, or give one to a crystal that really has none."], "values": {"band_gap_eV": 2.04, "gap_type": "indirect", "least_direct_gap_eV": 2.57}, "structure": {"cell": {"a": 3.529, "c": 20.385}, "sites": [["Ag", "3a", 0, 0, 0], ["Cr", "3a", 0, 0, 0.1536], ["S", "3a", 0, 0, 0.4207], ["S", "3a", 0, 0, 0.8816]], "relaxed_in": "r²SCAN", "starting_structure": "a measured one from the Crystallography Open Database"}, "ground_state": {"method": "r²SCAN", "program": "dft", "energy_above_hull_meV_per_atom": 13, "band_gap_eV": 1.44, "magnetic_order": "antiferromagnetic"}, "notes_on_the_results": {"notes": ["The remaining notes are on the crystal's structure and ground state.", "The crystal lies 13 meV per atom above another structure of this formula, one built by analogy with a form of AuCrS₂, in space group R-3m."]}, "run_times": {"this_property": ["HSE06 single point with band energies (8 atoms, 64 k-points, bands at 4 k-points, spin-polarised): 71 s on 16 vCPUs (Intel Xeon)."]}}